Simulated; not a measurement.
{"formula": "CeCm(PO4)2", "space_group": "I-4m2", "property": "band gap", "method": {"name": "HSE06, without phonons or spin–orbit coupling", "program": "dft", "known_error": "We have no test on such magnets, and in our tests on four magnetic dioxides of actinides HSE06 missed the measured gap by 0.3 eV on average."}, "notes": ["The least direct gap is taken within one spin.", "HSE06's band edges were sought on its k-mesh, at points where the ground state's bands lie at or near their edges, and where its own levels pointed to a narrower gap. So a place that symmetry doesn't fix is usually taken from those bands, and is only rough.", "Spin–orbit coupling, which is left out, splits a partly filled f shell, and may change this gap markedly.", "Coordinates of k are in the reciprocal axes of the conventional cell.", "The remaining notes are on the crystal's structure and ground state.", "Nearly all the compounds of Cm from which the hull is built are copies of like elements' compounds, so a missing competing phase is likelier than usual.", "r²SCAN+U can choose the wrong magnetic order, or give one to a crystal that really has none."], "caution": "The crystal's structure or ground state is in some doubt; see the notes after the results.", "values": {"band_gap_eV": 4.53, "gap_type": "indirect", "valence_top_at": "zone-boundary point k = (1, 0, 0)", "conduction_bottom_at": "near k = (0, 0, 0.57)", "least_direct_gap_eV": 4.56, "least_direct_gap_at": "near k = (0, 0, 0.69)", "band_gap_with_spin_orbit_eV": null, "sizes_of_the_largest_moments_within_atomic_spheres_μB": {"Cm": 6.53, "Ce": 0.95}}, "structure": {"cell": {"a": 7.124, "c": 6.248}, "sites": [["Ce", "2a", 0, 0, 0], ["Cm", "2c", 0, 0.5, 0.25], ["P", "2b", 0, 0, 0.5], ["P", "2d", 0, 0.5, 0.75], ["O", "8i", 0.1718, 0, 0.6508], ["O", "8i", 0.3301, 0, 0.0967]], "relaxed_in": "r²SCAN+U (U = 1 eV on Ce)", "starting_structure": "a guess, made by putting other elements into another crystal's structure, with its cell estimated from like compounds, by learned potentials and a fit to DFT's volumes"}, "ground_state": {"method": "r²SCAN+U", "program": "dft", "energy_above_hull_meV_per_atom": 24, "band_gap_eV": 1.91, "band_gap_with_spin_orbit_eV": 1.91, "magnetic_order": "ferrimagnetic", "kind_of_order_is_decided_in_this_method": false}, "notes_on_the_results": {"notes": ["Both edges belong to the minority spin.", "HSE06 with spin–orbit coupling isn't set up here for magnets. The change that the coupling makes in r²SCAN+U would leave a gap of 4.53 eV, but what it does to this partly filled shell there needn't hold in HSE06.", "The remaining notes are on the crystal's structure and ground state.", "The magnetic order is undecided, since the lowest states are too close to rank with confidence.", "The gap depends on the order: in r²SCAN+U and on the same k-points, another state, with opposed spins and no net moment, has a gap that is 0.06 eV wider."]}, "run_times": {"this_property": ["HSE06 single point with band energies (12 atoms, 45 k-points, bands at 6 k-points, spin-polarised): 97 s on 16 vCPUs (Intel Xeon)."]}}